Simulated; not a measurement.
{"formula": "SrAu6Ge4", "space_group": "I-42m", "property": "Mössbauer parameters", "of": {"nucleus": "197Au"}, "method": {"name": "r²SCAN", "program": "dft", "known_error": "Those of linear gold(I) were 11 to 38% too small, and those of square-planar gold(III) up to 1.9 mm/s off, most of all where the measured one is near zero."}, "notes": ["Spin–orbit coupling is left out, which can move the gradients at and beside Au. In our tests it moved some heavy elements' by next to nothing, and Bi's in Bi₂Se₃ by over half.", "The line was fitted to shifts from −1.47 to +2.45 mm/s, so one outside that range may be further off."], "values": {"sites": {"Au1": {"isomer_shift_mm_per_s": null, "quadrupole_splitting_mm_per_s": 1.23, "Vzz_1e21_V_per_m2": 11.0, "asymmetry": 0.61, "Vzz_axis": "along c"}, "Au2": {"isomer_shift_mm_per_s": null, "quadrupole_splitting_mm_per_s": 0.77, "Vzz_1e21_V_per_m2": 6.67, "asymmetry": 0.73, "Vzz_axis": "at right angles to c"}}}, "structure": {"cell": {"a": 6.913, "c": 9.667}, "sites": [["Sr", "2a", 0, 0, 0], ["Au", "4c", 0, 0.5, 0], ["Au", "8i", 0.1684, 0.1684, 0.3632], ["Ge", "8i", 0.2049, 0.2049, 0.6384]], "relaxed_in": "r²SCAN", "starting_structure": "a calculated one from the Alexandria database"}, "ground_state": {"method": "r²SCAN", "program": "dft", "energy_above_hull_meV_per_atom": 127, "magnetic_order": "none"}, "notes_on_the_results": {"notes": ["The parameters are for atoms at rest. Velocities are for the γ ray of 77.3 keV. The splitting has the sign of eQVzz, for the ground level's tabulated quadrupole moment Q of +547 mb (Stone, IAEA, INDC(NDS)-0833, 2021). A site's number counts its element's sites in the structure's order.", "At Au1 the isomer shift comes out as +1.19 mm/s.", "At Au2 the isomer shift comes out as +3.26 mm/s.", "By Löwdin's projections in the DFT code, Au1's d orbitals hold 9.65 electrons, and dxy + dx²−y² − (dxz + dyz)/2 − dz² is −0.06, with z along the axis of Vzz; Au2's d orbitals hold 9.58 electrons, and dxy + dx²−y² − (dxz + dyz)/2 − dz² is −0.02, with z along the axis of Vzz. These counts move charge from anions to cations, so they compare only between sites with like neighbours, and to about 0.03 electron. A positive imbalance makes Vzz more positive, but uneven p orbitals, which aren't counted, often outweigh it.", "The isomer shift is against a source in Pt, from the density at the nucleus by a straight line that is fitted to the measured shifts of 12 sites. It misses those by nearly a fifth of their range, so the shift isn't given as a value."]}, "run_times": {"this_property": ["r²SCAN single point with electric field gradients (11 atoms, 10×10×10 k-mesh): 85 s on 4 vCPUs (Intel Xeon).", "r²SCAN single point with electric field gradients on a coarser k-mesh as a check (11 atoms, 7×7×7 k-mesh): 67 s on 4 vCPUs (Intel Xeon).", "r²SCAN single point (11 atoms, 7×7×7 k-mesh): 44 s on 4 vCPUs (AMD EPYC).", "Together these used 13 vCPU-minutes."]}}